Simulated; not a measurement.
{"formula": "Sc6MgZr", "space_group": "P4/mmm", "property": "plasma frequency and Fermi velocity", "method": {"name": "r²SCAN", "program": "The DFT code and BoltzTraP2 26.3.1", "known_error": "In our tests on 28 metals, its plasma frequencies missed the measured ones by 13% in the median and were mostly too high, most of all in the magnets Fe and FeSn, at 1.7 and 2.6 times the measured."}, "notes": ["BoltzTraP2 interpolated the bands from 360 irreducible k-points. The sums over the Fermi surface are at 300 K, without spin–orbit coupling. The plasma frequency is Drude's, unscreened. All electrons are taken to have one mean free path λ, which isn't calculated. Correlations that make electrons heavier are left out.", "These are the figures of the magnetic order that is given, and can change much with that order."], "caution": "The crystal's structure or ground state is in some doubt; see the notes after the results.", "structure": {"cell": {"a": 4.635, "c": 9.108}, "sites": [["Sc", "1a", 0, 0, 0], ["Sc", "1b", 0, 0, 0.5], ["Sc", "4i", 0, 0.5, 0.2551], ["Mg", "1c", 0.5, 0.5, 0], ["Zr", "1d", 0.5, 0.5, 0.5]], "relaxed_in": "r²SCAN", "starting_structure": "a calculated one from the Alexandria database"}, "values": {"plasma_frequency_eV": 1.57, "rms_fermi_velocity_1e5_m_per_s": 1.27, "resistivity_times_mean_free_path_1e-16_ohm_m2": 28.4, "lowest_plasma_frequency_eV": 1.06, "highest_plasma_frequency_eV": 1.78, "resistivity_times_mean_free_path_along_best_axis_1e-16_ohm_m2": 22.9, "resistivity_times_mean_free_path_along_worst_axis_1e-16_ohm_m2": 54.3}, "ground_state": {"method": "r²SCAN", "program": "dft", "energy_above_hull_meV_per_atom": 62, "magnetic_order": "antiferromagnetic", "kind_of_order_is_decided_in_this_method": false}, "notes_on_the_results": {"notes": ["The plasma frequency is 1.78 eV in the ab plane and 1.06 along c, with a root mean square of 1.57. On their own k-mesh, these sums have 1.43 states per eV and atom at the Fermi level.", "The resistivity times λ is 22.9 × 10⁻¹⁶ Ω m² in the ab plane and 54.3 along c, with a harmonic mean of 28.4.", "The remaining notes are on the crystal's structure and ground state.", "The magnetic order is undecided, since the lowest states are too close to rank with confidence. DFT often gives a metal weak moments that the real one lacks, so this one's may not be real."]}, "run_times": {"this_property": ["r²SCAN single point with band energies, 7 runs (16 atoms, 256 k-points, spin-polarised): from 4.6 min (bands at 72 k-points) to 8.9 min (bands at 360 k-points) on 16 vCPUs (AMD EPYC), summing to 50 min.", "BoltzTraP2, band interpolation and Boltzmann transport, 4 runs (16 atoms, 30 bands): from 6 s (156 irreducible k-points) to 7 s (72 irreducible k-points) on 4 vCPUs (AMD EPYC), summing to 26 s.", "Together these used 13 vCPU-hours."]}}